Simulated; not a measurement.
{"material": "ScSb", "space_group": "Fm-3m (225)", "method": "Plane-wave PAW DFT in our DFT code, on a perfect, fully ordered crystal, which may really be disordered, or stable only at another pressure or temperature. The main method, r²SCAN, relaxed it at 0 K within its space group, and searched its primitive cell for a lower electronic or magnetic state. Its Fermi surface is in r²SCAN, PBEsol, LAK (the meta-GGA of Lebeda, Aschebrock and Kümmel), HSE06 and r²SCAN with spin–orbit coupling, all from that structure and any moments, with no further search. Spin–orbit coupling is left out unless it's named. The interpolated bands were cut into sheets at a row of energies, for a thermal mean at 295 K, and Chambers's formula was summed over the electrons' semiclassical orbits on them, without magnetic breakdown. Except in any section on phonons, the scattering isn't calculated. Every state is assumed to have either the same mean free path λ or the same relaxation time, whose size then cancels from the weak-field Hall coefficient.", "definitions": "The Hall tensor R is that of E = (R B) × J, and is negative for electrons. Its mean is a third of its trace. The Hall density is 1/|eR|, from that mean, and counts the carriers only for a single round pocket. ρλ is the resistivity times an equal path, and its mean is that of the mean conductivity. The Hall mobility is the size of the mean R over the mean resistivity, so in an anisotropic metal it mixes directions. It's left out where the anisotropy is extreme, or puts it above the mobility for every choice of axes. The ballistic conductance is per area of the named plane. x lies along a, y in the plane of a and b, and z at right angles to both.", "tests": "Our tests, as shares of a Hall tensor's largest component (or of 0.5e-10 m³/C, if that is more), for assumed scattering: in the main method, finer meshes and sheets moved about 4,000 metals' tensors at 0 K by a median 0.3%, about one in 100 by over 10%, and the worst by 56%. Our own sum over the triangles stands in for the orbits where the usual sheets failed, where ρλ differs over tenfold between directions, or where the tensors at 0 and 295 K lie very far apart. In PBEsol, VASP with BoltzTraP2 repeated 131 cells of up to 8 atoms within a median 2.5% for equal paths and 5% for equal times, though a tenth were over about 20% off, and the worst 73%. The finer settings moved the mean transverse magnetoresistance at 100 T nm by a median 0.3% of itself and up to 20%, where it's over 0.001%. HSE06's k-mesh is twice as coarse as the others', and neither it nor the phonons' meshes were tested.", "lab_check": "Our Hall coefficients missed their lab check, which was fixed beforehand for equal paths. In 15 nonmagnetic compounds at room temperature, two of them silicides and none an aluminide, the main method's differed from the measured ones by a median 59%, with one sign wrong, and 5 of 14 elements' signs were wrong too. For equal times the compounds' differed by 57%, with no sign wrong. With the phonons' own scattering they differed by 39%, with no sign wrong, in the 14 that gave a value. Most of the measurements are of films or were read off figures, and three doubtful ones were left out. Other studies of three of our worst misses, which we looked for only afterwards, differ from those used by up to tenfold and lie nearer to ours, so these figures may overstate our errors up to twofold.", "series": ["Crystals in Fm-3m with 1 Sb and 1 X in the primitive cell: Hall coefficients", "Crystals in Fm-3m with 1 Sc and 1 X in the primitive cell: Hall coefficients"], "doubts": ["Dispersion may matter to its structure, and was left out, so any weakly bound layers or chains may lie too far apart.", "Some of these results are doubtful; see the notes after them."], "with_the_phonons'_scattering": {"method": "The linearised Boltzmann equation was solved at 295 K, at each functional's own 0 K lattice and without spin–orbit coupling, with harmonic phonons and their couplings from density-functional perturbation theory. It leaves out thermal expansion, anharmonicity, defects and all other scattering. The mean free path is ρλ over the resistivity, averaged over three axes.", "by_method": {"r²SCAN": {"Hall_coefficient_1e-10_m3_C": 4.17, "resistivity_uohm_cm": 16.6, "mean_free_path_nm": 29.8, "Hall_mobility_cm2_V_s": 25.0, "cell_lengths_A": [5.882, 5.882, 5.882]}, "PBEsol": {"Hall_coefficient_1e-10_m3_C": 3.87, "resistivity_uohm_cm": 14.9, "mean_free_path_nm": 24.7, "Hall_mobility_cm2_V_s": 26.0, "cell_lengths_A": [5.804, 5.804, 5.804]}, "RPBE": {"Hall_coefficient_1e-10_m3_C": 4.66, "resistivity_uohm_cm": 18.3, "mean_free_path_nm": 24.2, "Hall_mobility_cm2_V_s": 25.0, "cell_lengths_A": [5.946, 5.946, 5.946]}}, "the_resistivity's_lab_check": "This method missed its lab check. At room temperature the main method differed from the measured phonon-limited resistivities of 10 compounds by a factor of 1.6 on average (7 too low). Studies of one compound can differ by 70%. It differed from 16 less certain values, most of which include defects' resistance, by a factor of 1.9 on average (15 too low)."}, "Hall_coefficient_at_295_K_for_assumed_scattering_1e-10_m3_C": {"r²SCAN": {"equal_mean_free_paths": -5.65, "equal_relaxation_times": 7.35}, "PBEsol": {"equal_mean_free_paths": -4.5, "equal_relaxation_times": 2.08}, "LAK": {"equal_mean_free_paths": -5.33, "equal_relaxation_times": 5.79}, "HSE06": {"equal_mean_free_paths": -6.53, "equal_relaxation_times": 10.9}, "r²SCAN with spin–orbit coupling": {"equal_mean_free_paths": -6.83, "equal_relaxation_times": 2.07}}, "its_mean_for_equal_paths": {"sign": "All 5 methods with a value have it negative, though they share that assumption.", "range_across_methods_1e-10_m3_C": 2.33, "as_percent_of_their_mean_size": 40.0, "equal_times_give_the_opposite_sign_in": ["r²SCAN", "PBEsol", "LAK", "HSE06", "r²SCAN with spin–orbit coupling"]}, "by_band_in_r²SCAN_for_equal_paths": {"about": "The bands near the Fermi level, upwards in energy, but for those with next to no part. Two that a screw axis sticks together on a face of the zone count as one.", "bands": [{"percent_of_the_conductivity": 8.5, "part_of_the_mean_Hall_coefficient_1e-10_m3_C": 4.46}, {"percent_of_the_conductivity": 17.3, "part_of_the_mean_Hall_coefficient_1e-10_m3_C": 6.71}, {"percent_of_the_conductivity": 19.5, "part_of_the_mean_Hall_coefficient_1e-10_m3_C": 6.86}, {"percent_of_the_conductivity": 54.8, "part_of_the_mean_Hall_coefficient_1e-10_m3_C": -23.7}]}, "magnetoresistance": {"about": "The rise of the resistivity in a field, in % and to no finer than 0.001, for equal paths. It depends only on the field times the path. A mean is over fields and currents along x, y and z. These values have no lab check.", "transverse_mean": {"r²SCAN": {"100 T nm": 1.2, "1000 T nm": 72.0}, "PBEsol": {"100 T nm": 1.1, "1000 T nm": 60.0}, "LAK": {"100 T nm": 1.2, "1000 T nm": 68.0}, "HSE06": {"100 T nm": 1.4, "1000 T nm": 79.0}, "r²SCAN with spin–orbit coupling": {"100 T nm": 1.1, "1000 T nm": 69.0}}, "longitudinal_mean": {"r²SCAN": {"100 T nm": 0.097, "1000 T nm": 1.7}, "PBEsol": {"100 T nm": 0.11, "1000 T nm": 2.1}, "LAK": {"100 T nm": 0.098, "1000 T nm": 1.7}, "HSE06": {"100 T nm": 0.099, "1000 T nm": 1.6}, "r²SCAN with spin–orbit coupling": {"100 T nm": 0.06, "1000 T nm": 1.5}}}, "Fermi_surface": {"r²SCAN": {"rho_lambda_1e-16_ohm_m2": 49.7, "mean_speed_1e5_m_s": 7.03, "ballistic_conductance_1e15_S_m2": {"(001)": 0.147, "(110)": 0.15, "(111)": 0.153}}, "PBEsol": {"rho_lambda_1e-16_ohm_m2": 39.8, "mean_speed_1e5_m_s": 6.78, "ballistic_conductance_1e15_S_m2": {"(001)": 0.182, "(110)": 0.187, "(111)": 0.191}}, "LAK": {"rho_lambda_1e-16_ohm_m2": 47.3, "mean_speed_1e5_m_s": 7.18, "ballistic_conductance_1e15_S_m2": {"(001)": 0.154, "(110)": 0.158, "(111)": 0.161}}, "HSE06": {"rho_lambda_1e-16_ohm_m2": 56.5, "mean_speed_1e5_m_s": 7.88, "ballistic_conductance_1e15_S_m2": {"(001)": 0.129, "(110)": 0.132, "(111)": 0.135}}, "r²SCAN with spin–orbit coupling": {"rho_lambda_1e-16_ohm_m2": 49.8, "mean_speed_1e5_m_s": 6.8, "ballistic_conductance_1e15_S_m2": {"(001)": 0.147, "(110)": 0.15, "(111)": 0.152}}}, "at_0_K": {"Hall_coefficient_1e-10_m3_C": {"r²SCAN": {"equal_mean_free_paths": -5.75, "equal_relaxation_times": 7.29}, "LAK": {"equal_mean_free_paths": -5.41, "equal_relaxation_times": 5.74}, "HSE06": {"equal_mean_free_paths": -6.64, "equal_relaxation_times": 10.9}, "r²SCAN with spin–orbit coupling": {"equal_mean_free_paths": -6.94, "equal_relaxation_times": 1.98}}, "largest_change_of_a_component_with_finer_meshes_and_sheets_in_r²SCAN": {"equal_mean_free_paths": {"1e-10_m3_C": 0.016, "percent_of_the_largest_component": 0.3}, "equal_relaxation_times": {"1e-10_m3_C": 0.009, "percent_of_the_largest_component": 0.1}}}, "copper_calculated_likewise": {"Hall_coefficient_at_295_K_1e-10_m3_C": {"with_the_phonons'_scattering": {"r²SCAN": -0.399, "PBEsol": -0.389, "RPBE": -0.477}, "equal_mean_free_paths": {"r²SCAN": -0.357, "PBEsol": -0.358, "LAK": -0.35, "HSE06": -0.375}, "equal_relaxation_times": {"r²SCAN": -0.452, "PBEsol": -0.453, "LAK": -0.444, "HSE06": -0.472}}, "transverse_magnetoresistance_at_100_T_nm_percent": {"r²SCAN": 0.027, "PBEsol": 0.027, "LAK": 0.027, "HSE06": 0.028}}, "structure_in_r²SCAN": {"conventional_cell": {"lengths_A": [5.8824, 5.8824, 5.8824], "angles_deg": [90.0, 90.0, 90.0]}, "primitive_vectors_A": [[0.0, 2.9412, 2.9412], [2.9412, 0.0, 2.9412], [2.9412, 2.9412, 0.0]], "fractional_sites": [["Sc", 0.0, 0.0, 0.0], ["Sb", 0.5, 0.5, 0.5]]}, "notes_on_the_results": {"doubts": ["The mean Hall coefficient's sign depends on the scattering: r²SCAN's for equal paths is the opposite of that for equal times and the phonons' own scattering in r²SCAN, PBEsol and RPBE, and so may be wrong.", "In r²SCAN its bands' parts of the mean Hall coefficient for equal paths nearly cancel, so unequal scattering could change even its sign."]}, "run_times": ["r²SCAN relaxation of the crystal, with a search for lower electronic states, in our DFT code (2 atoms): 12 s on 32 vCPUs (AMD EPYC).", "r²SCAN Fermi sheets at 295 K, with their orbits in a magnetic field, in our DFT code (2 atoms): 50 s on 16 vCPUs (Intel Xeon).", "r²SCAN Fermi sheets at 0 K, with their orbits in a magnetic field, in our DFT code, 2 runs (2 atoms): 6 to 12 s each on 16 vCPUs (Intel Xeon).", "PBEsol Fermi sheets at 295 K, with their orbits in a magnetic field, in our DFT code (2 atoms): 16 s on 16 vCPUs (AMD EPYC).", "LAK Fermi sheets at 295 K, with their orbits in a magnetic field, in our DFT code (2 atoms): 26 s on 16 vCPUs (Intel Xeon).", "LAK Fermi sheets at 0 K, with their orbits in a magnetic field, in our DFT code (2 atoms): 15 s on 16 vCPUs (Intel Xeon).", "HSE06 Fermi sheets at 295 K, with their orbits in a magnetic field, in our DFT code (2 atoms): 18 s on 16 vCPUs (AMD EPYC).", "HSE06 Fermi sheets at 0 K, with their orbits in a magnetic field, in our DFT code (2 atoms): 13 s on 16 vCPUs (Intel Xeon).", "r²SCAN with spin–orbit coupling Fermi sheets at 295 K, with their orbits in a magnetic field, in our DFT code (2 atoms): 34 s on 16 vCPUs (Intel Xeon).", "r²SCAN with spin–orbit coupling Fermi sheets at 0 K, with their orbits in a magnetic field, in our DFT code (2 atoms): 16 s on 16 vCPUs (Intel Xeon).", "r²SCAN phonons and their Hall coefficient, in our DFT code (2 atoms): 352 s on 32 vCPUs (AMD EPYC).", "PBEsol relaxation of the crystal, with a search for lower electronic states, in our DFT code (2 atoms): 16 s on 32 vCPUs (AMD EPYC 9755).", "PBEsol phonons and their Hall coefficient, in our DFT code (2 atoms): 349 s on 32 vCPUs (AMD EPYC).", "RPBE relaxation of the crystal, with a search for lower electronic states, in our DFT code (2 atoms): 10 s on 32 vCPUs (AMD EPYC).", "RPBE phonons and their Hall coefficient, in our DFT code (2 atoms): 353 s on 32 vCPUs (Intel Xeon)."]}